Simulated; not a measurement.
{"formula": "C21H15NS", "space_group": "P-1", "property": "orbital make-up of the electronic states", "method": {"name": "r²SCAN+rVV10, with Löwdin's projections of the states", "program": "our DFT code", "known_error": "In our tests on 61 crystals, our DFT code and VASP agreed within 0.05 eV on a centre and 1 point on a share nine times in ten, but another choice of orbitals often changes a share by 10 to 60% of itself, and typically moves a centre by 0.1 eV, or by 0.3 for an early metal's d and 0.7 for a metal's p."}, "notes": ["Our DFT code projects the states on free atoms' orbitals, made orthogonal by Löwdin's method, and our own script averages over energy, so counts and shares are approximate.", "A shell's centre is the mean energy of the middle 80% of its filled states, over all its element's atoms, and its marks are the means around their 10% and 90% points. Its count includes its share of the bonds, so a formally empty shell has one too.", "Energies are from the valence-band top, and states are counted down to −12 eV. A shell may have gaps between its marks, so its centre is a mean and needn't be a level. Weight in a distant band can pull a mark far out, and the centre too.", "The shares of the highest filled and the lowest empty state are means over any states that are degenerate with them. Those within 0.3 eV can differ, since a flatter band nearby can outweigh that state.", "The rest of the states lies in shells that aren't named, such as most elements' outer s, or in no orbital, as between the atoms.", "The remaining notes are on the crystal's structure and ground state.", "In a crystal of molecules, the gap in r²SCAN+rVV10 was typically 35 to 45% narrower than by G₀W₀ in our tests."], "caution": "Some of these results are doubtful; see the notes after them.", "values": {"filled_shells": {"C 2p": {"electrons_per_atom": 2.8, "centre_eV": -5.09, "lower_mark_eV": -9.8, "upper_mark_eV": -1.4}, "H 1s": {"electrons_per_atom": 0.7, "centre_eV": -6.1, "lower_mark_eV": -10.1, "upper_mark_eV": -3.5}, "N 2p": {"electrons_per_atom": 3.6, "centre_eV": -3.33, "lower_mark_eV": -9.2, "upper_mark_eV": -0.2}, "S 3p": {"electrons_per_atom": 3.8, "centre_eV": -3.78, "lower_mark_eV": -7.8, "upper_mark_eV": -0.4}}, "shares_within_0.3_eV_of_the_valence_band_top_percent": {"C 2p": 55, "N 2p": 23, "S 3p": 19, "the rest": 2}, "shares_within_0.3_eV_of_the_conduction_band_bottom_percent": {"C 2p": 74, "N 2p": 15, "S 3p": 7, "H 1s": 1, "the rest": 4}, "shares_of_the_highest_filled_state_percent": {"C 2p": 56, "N 2p": 24, "S 3p": 17, "the rest": 2}, "shares_of_the_lowest_empty_state_percent": {"C 2p": 73, "N 2p": 15, "S 3p": 7, "H 1s": 1, "the rest": 4}}, "structure": {"cell": {"a": 6.099, "b": 11.811, "c": 11.62, "alpha": 109.08, "beta": 96.61, "gamma": 104.21}, "sites": [["C", "2i", 0.001, 0.1743, 0.184], ["C", "2i", 0.019, 0.7888, 0.4669], ["C", "2i", 0.0285, 0.6666, 0.4403], ["C", "2i", 0.0637, 0.0647, 0.1685], ["C", "2i", 0.0837, 0.4081, 0.2886], ["C", "2i", 0.1246, 0.5957, 0.7866], ["C", "2i", 0.1414, 0.2907, 0.2718], ["C", "2i", 0.14, 0.3268, 0.8989], ["C", "2i", 0.1821, 0.8751, 0.4382], ["C", "2i", 0.2054, 0.6291, 0.3856], ["C", "2i", 0.232, 0.4133, 0.0202], ["C", "2i", 0.2676, 0.0706, 0.2387], ["C", "2i", 0.2409, 0.233, 0.8501], ["C", "2i", 0.2787, 0.6981, 0.8778], ["C", "2i", 0.3575, 0.8382, 0.3836], ["C", "2i", 0.3487, 0.2937, 0.3412], ["C", "2i", 0.3709, 0.7173, 0.3588], ["C", "2i", 0.412, 0.1858, 0.3249], ["C", "2i", 0.4198, 0.4049, 0.0927], ["C", "2i", 0.43, 0.2247, 0.9222], ["C", "2i", 0.4784, 0.6898, 0.9552], ["H", "2i", -0.0095, 0.3315, 0.8423], ["H", "2i", 0.0477, 0.0243, 0.8997], ["H", "2i", 0.0983, 0.4, 0.5364], ["H", "2i", 0.1175, 0.1839, 0.4895], ["H", "2i", 0.1533, 0.5059, 0.7744], ["H", "2i", 0.1736, 0.9701, 0.4581], ["H", "2i", 0.1565, 0.4876, 0.0594], ["H", "2i", 0.1708, 0.1658, 0.7556], ["H", "2i", 0.3142, -0.0149, 0.2254], ["H", "2i", 0.4873, 0.905, 0.3622], ["H", "2i", 0.4588, 0.3837, 0.4084], ["H", "2i", 0.426, 0.8091, 0.6214], ["H", "2i", 0.51, 0.6891, 0.3186], ["H", "2i", 0.4838, 0.47, 0.1883], ["H", "2i", 0.4912, 0.848, 0.1174], ["N", "2i", 0.2358, 0.5119, 0.365], ["S", "2i", 0.2557, 0.848, 0.9149]], "relaxed_in": "r²SCAN+rVV10", "starting_structure": "a measured one from the Crystallography Open Database"}, "ground_state": {"method": "r²SCAN+rVV10", "program": "our DFT code", "energy_above_hull_meV_per_atom": 193, "magnetic_order": "none"}, "notes_on_the_results": {"notes": ["What a shell has below the lowest energy that is counted, as in the 2s bands of N, O and F, is left out, so its count can be short. That limit may run through a band here, so the marks and centres of H 1s may depend on it.", "The remaining notes are on the crystal's structure and ground state.", "Its volume ends 6% smaller than in the measured structure from which it began. The calculation leaves out thermal and zero-point expansion."]}, "run_times": {"this_property": ["Our DFT code, r²SCAN+rVV10 single point with density of states (76 atoms, 45 k-points, 360-point k-mesh for the density of states): 3.8 min on 16 vCPUs (AMD EPYC)."]}}